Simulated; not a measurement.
{"formula": "La2YSn", "space_group": "P4/mmm", "property": "Bader charges", "method": {"name": "r²SCAN, with Bader's analysis of the density", "program": "our DFT code", "known_error": "In our tests on over 100 crystals, our DFT code's and VASP's mean charges of an element differed by 0.01 e in the median, and by about 0.3 e at most, in perchlorates, where our DFT code's match a calculation with all the electrons."}, "notes": ["A Bader charge is not an oxidation state: in a salt it's usually smaller, and in an alloy it also counts how the atoms share the space.", "Our own script averages the atoms' charges, and gives any maximum of the density on a bond between two like atoms of a non-metal or metalloid to those atoms.", "Electrons between the atoms, as in an electride, count as an atom's unless the density has a maximum there.", "The values leave out spin–orbit coupling."], "structure": {"cell": {"a": 4.856, "c": 5.203}, "sites": [["La", "2e", 0, 0.5, 0.5], ["Y", "1a", 0, 0, 0], ["Sn", "1c", 0.5, 0.5, 0]], "relaxed_in": "r²SCAN", "starting_structure": "a calculated one from the Alexandria database"}, "values": {"mean_charges_e": {"La": 0.5, "Y": 0.99, "Sn": -2.0}, "mean_basin_volumes_Å3": {"La": 29.1, "Y": 22.2, "Sn": 42.4}}, "ground_state": {"method": "r²SCAN", "program": "our DFT code", "energy_above_hull_meV_per_atom": 68, "magnetic_order": "none"}, "run_times": {"this_property": ["Our DFT code, r²SCAN single point with Bader charges (4 atoms, 1,764 k-points): 19 s on 4 vCPUs (AMD EPYC)."]}}